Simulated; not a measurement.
{"formula": "Tl2AsHS4", "space_group": "P1", "property": "Bader charges", "method": {"name": "r²SCAN+rVV10, with Bader's analysis of the density", "program": "our DFT code", "known_error": "In our tests on over 100 crystals, our DFT code's and VASP's mean charges of an element differed by 0.01 e in the median, and by about 0.3 e at most, in perchlorates, where our DFT code's match a calculation with all the electrons."}, "notes": ["Sites are numbered by element in the order of the structure's list, and are given only where an element's atoms differ by 0.05 e or more.", "A Bader charge is not an oxidation state: in a salt it's usually smaller, and in an alloy it also counts how the atoms share the space.", "Our own script averages the atoms' charges, and gives any maximum of the density on a bond between two like atoms of a non-metal or metalloid to those atoms.", "The values leave out spin–orbit coupling.", "The remaining notes are on the crystal's structure and ground state.", "The gap in r²SCAN+rVV10 is typically 20 to 30% too narrow, by our tests.", "With spin–orbit coupling a gap in r²SCAN+rVV10 is usually too narrow, so it needn't be nearer the real one than the gap without."], "values": {"mean_charges_e": {"Tl": 0.63, "As": 1.14, "H": 0.07, "S": -0.62}, "charges_of_unlike_sites_e": {"S1": -0.69, "S2": -0.74, "S3": -0.7, "S4": -0.34}, "mean_basin_volumes_Å3": {"Tl": 29.7, "As": 14.5, "H": 5.4, "S": 28.1}}, "structure": {"cell": {"a": 6.226, "b": 6.361, "c": 6.361, "alpha": 103.77, "beta": 117.14, "gamma": 107.57}, "sites": [["Tl", "1a", 0, 0, 0], ["Tl", "1a", 0.5189, 0.189, 0.6918], ["As", "1a", 0.9898, 0.4752, 0.5166], ["H", "1a", 0.6056, 0.6307, 0.2898], ["S", "1a", 0.0953, 0.5349, 0.9073], ["S", "1a", 0.3485, 0.5533, 0.5115], ["S", "1a", 0.6357, 0.1223, 0.226], ["S", "1a", 0.8788, 0.7614, 0.4046]], "relaxed_in": "r²SCAN+rVV10", "starting_structure": "a calculated one from the Alexandria database"}, "ground_state": {"method": "r²SCAN+rVV10", "program": "our DFT code", "energy_above_hull_meV_per_atom": 44, "magnetic_order": "none"}, "run_times": {"this_property": ["Our DFT code, r²SCAN+rVV10 single point with Bader charges (8 atoms, 6×6×6 k-mesh): 19 s on 16 vCPUs (Intel Xeon)."]}}